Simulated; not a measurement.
{"formula": "BaLa3Au4", "space_group": "Pm", "property": "plasma frequency and Fermi velocity", "method": {"name": "r²SCAN", "program": "The DFT code and BoltzTraP2 26.3.1", "known_error": "In our tests on 28 metals, its plasma frequencies missed the measured ones by 13% in the median and were mostly too high, most of all in the magnets Fe and FeSn, at 1.7 and 2.6 times the measured."}, "notes": ["BoltzTraP2 interpolated the bands from 1778 irreducible k-points. The sums over the Fermi surface are at 300 K, without spin–orbit coupling. The plasma frequency is Drude's, unscreened. All electrons are taken to have one mean free path λ, which isn't calculated. Correlations that make electrons heavier are left out."], "values": {"plasma_frequency_eV": 2.72, "rms_fermi_velocity_1e5_m_per_s": 2.91, "resistivity_times_mean_free_path_1e-16_ohm_m2": 21.3, "lowest_plasma_frequency_eV": 2.57, "highest_plasma_frequency_eV": 2.93, "resistivity_times_mean_free_path_along_best_axis_1e-16_ohm_m2": 19.0, "resistivity_times_mean_free_path_along_worst_axis_1e-16_ohm_m2": 23.5}, "structure": {"cell": {"a": 6.022, "b": 4.936, "c": 7.757, "beta": 93.14}, "sites": [["Ba", "1a", 0, 0, 0], ["La", "1a", 0.2012, 0, 0.4943], ["La", "1b", 0.495, 0.5, 0.1253], ["La", "1b", 0.7025, 0.5, 0.6163], ["Au", "1a", 0.4971, 0, 0.8409], ["Au", "1a", 0.68, 0, 0.3574], ["Au", "1b", 0, 0.5, 0.2896], ["Au", "1b", 0.2116, 0.5, 0.7503]], "relaxed_in": "r²SCAN", "starting_structure": "a calculated one from the Open Quantum Materials Database"}, "ground_state": {"method": "r²SCAN", "program": "dft", "energy_above_hull_meV_per_atom": 36, "magnetic_order": "none"}, "notes_on_the_results": {"notes": ["The plasma frequency is 2.93 eV normal to the bc plane, 2.64 along c and 2.57 along b, with a root mean square of 2.72. On their own k-mesh, these sums have 0.96 states per eV and atom at the Fermi level.", "The resistivity times λ is 19.0 × 10⁻¹⁶ Ω m² normal to the bc plane, 22.1 along c and 23.5 along b, with a harmonic mean of 21.3."]}, "run_times": {"this_property": ["r²SCAN single point with band energies, 8 runs (8 atoms, 200 k-points): from 14 s (bands at 99 k-points) to 47 s (bands at 889 k-points) on 16 vCPUs (AMD EPYC), summing to 4.0 min.", "BoltzTraP2, band interpolation and Boltzmann transport, 4 runs (8 atoms, 6 bands): from 4 s (99 irreducible k-points) to 17 s (1,778 irreducible k-points) on 4 vCPUs (AMD EPYC), summing to 30 s.", "Together these used 66 vCPU-minutes."]}}